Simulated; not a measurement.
{"series": "Core levels after adsorption of AlMe2Cl on the bare (100) faces of cubic nitrides and carbides", "what_changes": "the compound", "about": "These values are gathered from the members' own records, and the series may have further members that aren't given here. A pair of members is compared in the methods that have both. The methods disagree on it if two put it in opposite orders, each by more than any stated margin, and it's otherwise too close to tell if one is within that margin. Signs are counted likewise. A percentage is null where the mean size is within the margin. Agreement between methods doesn't show that they're right.", "quantities": [{"quantity": "Al 2p3/2 binding energy from the Fermi level, in eV", "methods_and_checks": ["Plane-wave PAW DFT in VASP 6.6.1, as the difference of total energies with and without a core hole, corrected on a surface for the hole's periodic images. Each functional takes the same structure, which r²SCAN+rVV10 in our DFT code relaxed, mostly from a learned potential's proposal. Each element's binding energies are tied to one measured line, so the functionals' agreement on their size shows little, and it's their changes between members that test them. The runs have a frozen core, and on our test molecules r²SCAN's 2p shifts of Al, Si, P and S were on average 6 to 7% larger than all-electron PySCF's, by up to 0.6 eV, and some metals' were off by as large a share or more. A small shift whose initial- and final-state parts nearly cancel can be off by a larger one. A member with unlike atoms of an element gives the sort that its note names. Unless the quantity names an element, that atom can be of another element from one member to the next, as the one that binds comes first. Outside metals each face has its own zero, its vacuum level, so a change of binding energy between faces includes that of their potentials, and spectra wouldn't show it as it stands. Members can differ in their site and coverage, and their own records have the known errors."], "members": [{"member": "bare TiN(100)", "note": "2p3/2 of Al in AlMe2Cl, bonded to 2 C and Cl, and to N of the surface; its sort is unchecked against measurements", "r²SCAN": 74.09, "RPBE": 73.97, "PBEsol": 73.83}, {"member": "bare cubic TaN(100), distorted", "note": "2p3/2 of Al in AlMe2Cl, bonded to 2 C and Cl, and to N of the surface; its own record has a doubt; its sort is unchecked against measurements. Here the slab is probably too thin or too distorted, so Ta's lines may be off by 0.8 eV, which can be most of a shift, and others are less sure.", "r²SCAN": 74.23, "RPBE": 74.16, "PBEsol": 73.99}], "agreement": {"margin": 0.1, "all methods": {"on_each_member's_sign": {"agree": 2, "disagree": 0}, "on_each_pair's_order": {"agree": 1, "disagree": 0}}, "RPBE against r²SCAN": {"on_each_member's_sign": {"agree": 2, "disagree": 0}, "on_each_pair's_order": {"agree": 1, "disagree": 0}, "mean_difference": -0.095, "mean_absolute_difference_as_percent_of_the_mean_size": 0.1, "mean_absolute_difference_in_changes_between_members_as_percent_of_their_mean_size": 35.7}, "PBEsol against r²SCAN": {"on_each_member's_sign": {"agree": 2, "disagree": 0}, "on_each_pair's_order": {"agree": 1, "disagree": 0}, "mean_difference": -0.25, "mean_absolute_difference_as_percent_of_the_mean_size": 0.3, "mean_absolute_difference_in_changes_between_members_as_percent_of_their_mean_size": 14.3}}}, {"quantity": "shift from free AlMe2Cl's Al bonded to 2 C and Cl, in eV", "methods_and_checks": ["Plane-wave PAW DFT in VASP 6.6.1, as the difference of total energies with and without a core hole, corrected on a surface for the hole's periodic images. Each functional takes the same structure, which r²SCAN+rVV10 in our DFT code relaxed, mostly from a learned potential's proposal. Each element's binding energies are tied to one measured line, so the functionals' agreement on their size shows little, and it's their changes between members that test them. The runs have a frozen core, and on our test molecules r²SCAN's 2p shifts of Al, Si, P and S were on average 6 to 7% larger than all-electron PySCF's, by up to 0.6 eV, and some metals' were off by as large a share or more. A small shift whose initial- and final-state parts nearly cancel can be off by a larger one. A member with unlike atoms of an element gives the sort that its note names. Unless the quantity names an element, that atom can be of another element from one member to the next, as the one that binds comes first. Outside metals each face has its own zero, its vacuum level, so a change of binding energy between faces includes that of their potentials, and spectra wouldn't show it as it stands. Members can differ in their site and coverage, and their own records have the known errors."], "members": [{"member": "bare TiN(100)", "note": "2p3/2 of Al in AlMe2Cl, bonded to 2 C and Cl, and to N of the surface; counted from free AlMe2Cl's Al bonded to 2 C and Cl; its sort is unchecked against measurements", "r²SCAN": -3.66, "RPBE": -3.74, "PBEsol": -3.63}, {"member": "bare cubic TaN(100), distorted", "note": "2p3/2 of Al in AlMe2Cl, bonded to 2 C and Cl, and to N of the surface; counted from free AlMe2Cl's Al bonded to 2 C and Cl; its own record has a doubt; its sort is unchecked against measurements. Here the slab is probably too thin or too distorted, so Ta's lines may be off by 0.8 eV, which can be most of a shift, and others are less sure.", "r²SCAN": -2.94, "RPBE": -3.0, "PBEsol": -2.89}], "agreement": {"margin": 0.1, "all methods": {"on_each_member's_sign": {"agree": 2, "disagree": 0}, "on_each_pair's_order": {"agree": 1, "disagree": 0}}, "RPBE against r²SCAN": {"on_each_member's_sign": {"agree": 2, "disagree": 0}, "on_each_pair's_order": {"agree": 1, "disagree": 0}, "mean_difference": -0.07, "mean_absolute_difference_as_percent_of_the_mean_size": 2.1, "mean_absolute_difference_in_changes_between_members_as_percent_of_their_mean_size": 2.8}, "PBEsol against r²SCAN": {"on_each_member's_sign": {"agree": 2, "disagree": 0}, "on_each_pair's_order": {"agree": 1, "disagree": 0}, "mean_difference": 0.04, "mean_absolute_difference_as_percent_of_the_mean_size": 1.2, "mean_absolute_difference_in_changes_between_members_as_percent_of_their_mean_size": 2.8}}}, {"quantity": "Cl 2p3/2 binding energy from the Fermi level, in eV", "methods_and_checks": ["Plane-wave PAW DFT in VASP 6.6.1, as the difference of total energies with and without a core hole, corrected on a surface for the hole's periodic images. Each functional takes the same structure, which r²SCAN+rVV10 in our DFT code relaxed, mostly from a learned potential's proposal. Each element's binding energies are tied to one measured line, so the functionals' agreement on their size shows little, and it's their changes between members that test them. The runs have a frozen core, and on our test molecules r²SCAN's 2p shifts of Al, Si, P and S were on average 6 to 7% larger than all-electron PySCF's, by up to 0.6 eV, and some metals' were off by as large a share or more. A small shift whose initial- and final-state parts nearly cancel can be off by a larger one. A member with unlike atoms of an element gives the sort that its note names. Unless the quantity names an element, that atom can be of another element from one member to the next, as the one that binds comes first. Outside metals each face has its own zero, its vacuum level, so a change of binding energy between faces includes that of their potentials, and spectra wouldn't show it as it stands. Members can differ in their site and coverage, and their own records have the known errors."], "members": [{"member": "bare TiN(100)", "note": "2p3/2 of Cl in AlMe2Cl, bonded to Al, and to Ti of the surface; its own record has a doubt; its sort is unchecked against measurements. With a hole in every cell the work function is under 2 eV, so the species probably draws too many electrons.", "r²SCAN": 200.03, "RPBE": 199.94, "PBEsol": 199.88}, {"member": "bare cubic TaN(100), distorted", "note": "2p3/2 of Cl in AlMe2Cl, bonded to Al, and to Ta of the surface; its own record has a doubt; its sort is unchecked against measurements. Here the slab is probably too thin or too distorted, so Ta's lines may be off by 0.8 eV, which can be most of a shift, and others are less sure.", "r²SCAN": 200.28, "RPBE": 200.22, "PBEsol": 200.15}], "agreement": {"margin": 0.1, "all methods": {"on_each_member's_sign": {"agree": 2, "disagree": 0}, "on_each_pair's_order": {"agree": 1, "disagree": 0}}, "RPBE against r²SCAN": {"on_each_member's_sign": {"agree": 2, "disagree": 0}, "on_each_pair's_order": {"agree": 1, "disagree": 0}, "mean_difference": -0.075, "mean_absolute_difference_as_percent_of_the_mean_size": 0.0, "mean_absolute_difference_in_changes_between_members_as_percent_of_their_mean_size": 12.0}, "PBEsol against r²SCAN": {"on_each_member's_sign": {"agree": 2, "disagree": 0}, "on_each_pair's_order": {"agree": 1, "disagree": 0}, "mean_difference": -0.14, "mean_absolute_difference_as_percent_of_the_mean_size": 0.1, "mean_absolute_difference_in_changes_between_members_as_percent_of_their_mean_size": 8.0}}}, {"quantity": "shift from free AlMe2Cl's Cl bonded to Al, in eV", "methods_and_checks": ["Plane-wave PAW DFT in VASP 6.6.1, as the difference of total energies with and without a core hole, corrected on a surface for the hole's periodic images. Each functional takes the same structure, which r²SCAN+rVV10 in our DFT code relaxed, mostly from a learned potential's proposal. Each element's binding energies are tied to one measured line, so the functionals' agreement on their size shows little, and it's their changes between members that test them. The runs have a frozen core, and on our test molecules r²SCAN's 2p shifts of Al, Si, P and S were on average 6 to 7% larger than all-electron PySCF's, by up to 0.6 eV, and some metals' were off by as large a share or more. A small shift whose initial- and final-state parts nearly cancel can be off by a larger one. A member with unlike atoms of an element gives the sort that its note names. Unless the quantity names an element, that atom can be of another element from one member to the next, as the one that binds comes first. Outside metals each face has its own zero, its vacuum level, so a change of binding energy between faces includes that of their potentials, and spectra wouldn't show it as it stands. Members can differ in their site and coverage, and their own records have the known errors."], "members": [{"member": "bare TiN(100)", "note": "2p3/2 of Cl in AlMe2Cl, bonded to Al, and to Ti of the surface; counted from free AlMe2Cl's Cl bonded to Al; its own record has a doubt; its sort is unchecked against measurements. With a hole in every cell the work function is under 2 eV, so the species probably draws too many electrons.", "r²SCAN": -2.61, "RPBE": -2.72, "PBEsol": -2.59}, {"member": "bare cubic TaN(100), distorted", "note": "2p3/2 of Cl in AlMe2Cl, bonded to Al, and to Ta of the surface; counted from free AlMe2Cl's Cl bonded to Al; its own record has a doubt; its sort is unchecked against measurements. Here the slab is probably too thin or too distorted, so Ta's lines may be off by 0.8 eV, which can be most of a shift, and others are less sure.", "r²SCAN": -1.79, "RPBE": -1.88, "PBEsol": -1.73}], "agreement": {"margin": 0.1, "all methods": {"on_each_member's_sign": {"agree": 2, "disagree": 0}, "on_each_pair's_order": {"agree": 1, "disagree": 0}}, "RPBE against r²SCAN": {"on_each_member's_sign": {"agree": 2, "disagree": 0}, "on_each_pair's_order": {"agree": 1, "disagree": 0}, "mean_difference": -0.1, "mean_absolute_difference_as_percent_of_the_mean_size": 4.5, "mean_absolute_difference_in_changes_between_members_as_percent_of_their_mean_size": 2.4}, "PBEsol against r²SCAN": {"on_each_member's_sign": {"agree": 2, "disagree": 0}, "on_each_pair's_order": {"agree": 1, "disagree": 0}, "mean_difference": 0.04, "mean_absolute_difference_as_percent_of_the_mean_size": 1.8, "mean_absolute_difference_in_changes_between_members_as_percent_of_their_mean_size": 4.9}}}, {"quantity": "C 1s binding energy from the Fermi level, in eV", "methods_and_checks": ["Plane-wave PAW DFT in VASP 6.6.1, as the difference of total energies with and without a core hole, corrected on a surface for the hole's periodic images. Each functional takes the same structure, which r²SCAN+rVV10 in our DFT code relaxed, mostly from a learned potential's proposal. Each element's binding energies are tied to one measured line, so the functionals' agreement on their size shows little, and it's their changes between members that test them. The runs have a frozen core, and on our test molecules r²SCAN's 2p shifts of Al, Si, P and S were on average 6 to 7% larger than all-electron PySCF's, by up to 0.6 eV, and some metals' were off by as large a share or more. A small shift whose initial- and final-state parts nearly cancel can be off by a larger one. A member with unlike atoms of an element gives the sort that its note names. Unless the quantity names an element, that atom can be of another element from one member to the next, as the one that binds comes first. Outside metals each face has its own zero, its vacuum level, so a change of binding energy between faces includes that of their potentials, and spectra wouldn't show it as it stands. Members can differ in their site and coverage, and their own records have the known errors."], "members": [{"member": "bare TiN(100)", "note": "1s of C in AlMe2Cl, bonded to 3 H and Al, and to Ti of the surface; its sort is unchecked against measurements", "r²SCAN": 284.48, "RPBE": 284.44, "PBEsol": 284.41}, {"member": "bare cubic TaN(100), distorted", "note": "1s of C in AlMe2Cl, bonded to 3 H and Al, and to Ta of the surface; its own record has a doubt; its sort is unchecked against measurements. Here the slab is probably too thin or too distorted, so Ta's lines may be off by 0.8 eV, which can be most of a shift, and others are less sure.", "r²SCAN": 284.65, "RPBE": 284.63, "PBEsol": 284.59}], "agreement": {"margin": 0.1, "all methods": {"on_each_member's_sign": {"agree": 2, "disagree": 0}, "on_each_pair's_order": {"agree": 1, "disagree": 0}}, "RPBE against r²SCAN": {"on_each_member's_sign": {"agree": 2, "disagree": 0}, "on_each_pair's_order": {"agree": 1, "disagree": 0}, "mean_difference": -0.03, "mean_absolute_difference_as_percent_of_the_mean_size": 0.0, "mean_absolute_difference_in_changes_between_members_as_percent_of_their_mean_size": 11.8}, "PBEsol against r²SCAN": {"on_each_member's_sign": {"agree": 2, "disagree": 0}, "on_each_pair's_order": {"agree": 1, "disagree": 0}, "mean_difference": -0.065, "mean_absolute_difference_as_percent_of_the_mean_size": 0.0, "mean_absolute_difference_in_changes_between_members_as_percent_of_their_mean_size": 5.9}}}, {"quantity": "shift from free AlMe2Cl's C bonded to 3 H and Al, in eV", "methods_and_checks": ["Plane-wave PAW DFT in VASP 6.6.1, as the difference of total energies with and without a core hole, corrected on a surface for the hole's periodic images. Each functional takes the same structure, which r²SCAN+rVV10 in our DFT code relaxed, mostly from a learned potential's proposal. Each element's binding energies are tied to one measured line, so the functionals' agreement on their size shows little, and it's their changes between members that test them. The runs have a frozen core, and on our test molecules r²SCAN's 2p shifts of Al, Si, P and S were on average 6 to 7% larger than all-electron PySCF's, by up to 0.6 eV, and some metals' were off by as large a share or more. A small shift whose initial- and final-state parts nearly cancel can be off by a larger one. A member with unlike atoms of an element gives the sort that its note names. Unless the quantity names an element, that atom can be of another element from one member to the next, as the one that binds comes first. Outside metals each face has its own zero, its vacuum level, so a change of binding energy between faces includes that of their potentials, and spectra wouldn't show it as it stands. Members can differ in their site and coverage, and their own records have the known errors."], "members": [{"member": "bare TiN(100)", "note": "1s of C in AlMe2Cl, bonded to 3 H and Al, and to Ti of the surface; counted from free AlMe2Cl's C bonded to 3 H and Al; its sort is unchecked against measurements", "r²SCAN": -2.71, "RPBE": -2.82, "PBEsol": -2.68}, {"member": "bare cubic TaN(100), distorted", "note": "1s of C in AlMe2Cl, bonded to 3 H and Al, and to Ta of the surface; counted from free AlMe2Cl's C bonded to 3 H and Al; its own record has a doubt; its sort is unchecked against measurements. Here the slab is probably too thin or too distorted, so Ta's lines may be off by 0.8 eV, which can be most of a shift, and others are less sure.", "r²SCAN": -1.98, "RPBE": -2.07, "PBEsol": -1.92}], "agreement": {"margin": 0.1, "all methods": {"on_each_member's_sign": {"agree": 2, "disagree": 0}, "on_each_pair's_order": {"agree": 1, "disagree": 0}}, "RPBE against r²SCAN": {"on_each_member's_sign": {"agree": 2, "disagree": 0}, "on_each_pair's_order": {"agree": 1, "disagree": 0}, "mean_difference": -0.1, "mean_absolute_difference_as_percent_of_the_mean_size": 4.3, "mean_absolute_difference_in_changes_between_members_as_percent_of_their_mean_size": 2.7}, "PBEsol against r²SCAN": {"on_each_member's_sign": {"agree": 2, "disagree": 0}, "on_each_pair's_order": {"agree": 1, "disagree": 0}, "mean_difference": 0.045, "mean_absolute_difference_as_percent_of_the_mean_size": 1.9, "mean_absolute_difference_in_changes_between_members_as_percent_of_their_mean_size": 4.1}}}, {"quantity": "shift from the substrate's own line, of a surface atom that the species has changed, in eV", "methods_and_checks": ["Plane-wave PAW DFT in VASP 6.6.1, as the difference of total energies with and without a core hole, corrected on a surface for the hole's periodic images. Each functional takes the same structure, which r²SCAN+rVV10 in our DFT code relaxed, mostly from a learned potential's proposal. Each element's binding energies are tied to one measured line, so the functionals' agreement on their size shows little, and it's their changes between members that test them. The runs have a frozen core, and on our test molecules r²SCAN's 2p shifts of Al, Si, P and S were on average 6 to 7% larger than all-electron PySCF's, by up to 0.6 eV, and some metals' were off by as large a share or more. A small shift whose initial- and final-state parts nearly cancel can be off by a larger one. A member with unlike atoms of an element gives the sort that its note names. Unless the quantity names an element, that atom can be of another element from one member to the next, as the one that binds comes first. Outside metals each face has its own zero, its vacuum level, so a change of binding energy between faces includes that of their potentials, and spectra wouldn't show it as it stands. Members can differ in their site and coverage, and their own records have the known errors."], "members": [{"member": "bare TiN(100)", "note": "2p3/2 of surface Ti bonded to 5 N, and to Cl of the species; its sort is unchecked against measurements", "r²SCAN": 0.09, "RPBE": 0.06, "PBEsol": 0.07}, {"member": "bare cubic TaN(100), distorted", "note": "4f7/2 of surface Ta bonded to 5 N, and to C of the species; its own record has a doubt; its sort is unchecked against measurements. Here the slab is probably too thin or too distorted, so Ta's lines may be off by 0.8 eV, which can be most of a shift, and others are less sure.", "r²SCAN": -0.14, "RPBE": -0.17, "PBEsol": -0.17}], "agreement": {"margin": 0.1, "all methods": {"on_each_member's_sign": {"agree": 1, "disagree": 0, "too_close_to_tell": 1}, "on_each_pair's_order": {"agree": 1, "disagree": 0}}, "RPBE against r²SCAN": {"on_each_member's_sign": {"agree": 1, "disagree": 0, "too_close_to_tell": 1}, "on_each_pair's_order": {"agree": 1, "disagree": 0}, "mean_difference": -0.03, "mean_absolute_difference_as_percent_of_the_mean_size": 26.1, "mean_absolute_difference_in_changes_between_members_as_percent_of_their_mean_size": 0.0}, "PBEsol against r²SCAN": {"on_each_member's_sign": {"agree": 1, "disagree": 0, "too_close_to_tell": 1}, "on_each_pair's_order": {"agree": 1, "disagree": 0}, "mean_difference": -0.025, "mean_absolute_difference_as_percent_of_the_mean_size": 21.7, "mean_absolute_difference_in_changes_between_members_as_percent_of_their_mean_size": 4.3}}}]}